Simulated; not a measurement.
{"formula": "(ClO2)NbF6", "space_group": "Pmmn", "property": "orbital make-up of the electronic states", "method": {"name": "r²SCAN+rVV10, with Löwdin's projections of the states", "program": "our DFT code", "known_error": "In our tests on 61 crystals, our DFT code and VASP agreed within 0.05 eV on a centre and 1 point on a share nine times in ten, but another choice of orbitals often changes a share by 10 to 60% of itself, and typically moves a centre by 0.1 eV, or by 0.3 for an early metal's d and 0.7 for a metal's p."}, "notes": ["Our DFT code projects the states on free atoms' orbitals, made orthogonal by Löwdin's method, and our own script averages over energy, so counts and shares are approximate.", "A shell's centre is the mean energy of the middle 80% of its filled states, over all its element's atoms, and its marks are the means around their 10% and 90% points. Its count includes its share of the bonds, so a formally empty shell has one too.", "What a shell has below the lowest energy that is counted, as in the 2s bands of N, O and F, is left out, so its count can be short.", "Energies are from the valence-band top, and states are counted down to −12 eV. A shell may have gaps between its marks, so its centre is a mean and needn't be a level. Weight in a distant band can pull a mark far out, and the centre too.", "The shares of the highest filled and the lowest empty state are means over any states that are degenerate with them. Those within 0.3 eV can differ, since a flatter band nearby can outweigh that state.", "The rest of the states lies in shells that aren't named, such as most elements' outer s, or in no orbital, as between the atoms. Most metals' empty p shells aren't projected on, so their neighbours' counts and shares take in part of that weight.", "The remaining notes are on the crystal's structure and ground state.", "In a wide-gap oxide of Ti, V, Nb, Ta, Mo or W, the gap in r²SCAN+rVV10 is typically 0 to 15% below the measured edge of absorption, by our tests."], "structure": {"origin_choice": 2, "cell": {"a": 7.01, "b": 7.129, "c": 5.702}, "sites": [["Nb", "2a", 0.25, 0.25, 0.009], ["Cl", "2b", 0.25, 0.75, 0.372], ["O", "4e", 0.25, 0.5806, 0.5008], ["F", "4e", 0.25, -0.0157, 0.0038], ["F", "4f", 0.055, 0.25, 0.2327], ["F", "4f", 0.0643, 0.25, 0.7535]], "relaxed_in": "r²SCAN+rVV10", "starting_structure": "a calculated one, made by putting other elements into a structure from the Materials Project or the Crystallography Open Database and relaxing it with the learned potential PET-OMat"}, "values": {"filled_shells": {"Nb 4d": {"electrons_per_atom": 2.2, "centre_eV": -2.91, "lower_mark_eV": -3.5, "upper_mark_eV": -2.2}, "Cl 3p": {"electrons_per_atom": 2.6, "centre_eV": -6.44, "lower_mark_eV": -8.9, "upper_mark_eV": -3.8}, "O 2p": {"electrons_per_atom": 4.3, "centre_eV": -2.92, "lower_mark_eV": -6.5, "upper_mark_eV": -0.5}, "F 2p": {"electrons_per_atom": 5.5, "centre_eV": -1.38, "lower_mark_eV": -3.1, "upper_mark_eV": -0.3}}, "shares_within_0.3_eV_of_the_valence_band_top_percent": {"F 2p": 76, "O 2p": 16, "Cl 3p": 2, "the rest": 5}, "shares_within_0.3_eV_of_the_conduction_band_bottom_percent": {"O 2p": 51, "Cl 3p": 38, "F 2p": 8, "Nb 4d": 1, "the rest": 2}, "shares_of_the_highest_filled_state_percent": {"F 2p": 60, "O 2p": 26, "Cl 3p": 5, "the rest": 8}, "shares_of_the_lowest_empty_state_percent": {"O 2p": 51, "Cl 3p": 39, "F 2p": 6, "Nb 4d": 2, "the rest": 3}}, "ground_state": {"method": "r²SCAN+rVV10", "program": "our DFT code", "energy_above_hull_meV_per_atom": 0, "magnetic_order": "none"}, "run_times": {"this_property": ["Our DFT code, r²SCAN+rVV10 single point with density of states (20 atoms, 80 k-points, 640-point k-mesh for the density of states): 33 s on 16 vCPUs (Intel Xeon)."]}}